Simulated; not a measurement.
{"material": "A free film of tetragonal (P4₂/nmc) Hf0.5Zr0.5O2 with (101) faces, 5 layers of cations thick, at +3% biaxial strain, bare", "series": ["A free film of tetragonal (P4₂/nmc) Hf0.5Zr0.5O2 with (101) faces, 5 layers of cations thick, bare. What changes is the strain.", "A free film of a compound in the phase tetragonal (P4₂/nmc) with (101) faces, 5 layers of cations thick, at +3% biaxial strain, bare. What changes is the compound.", "A free film of Hf0.5Zr0.5O2 with faces that come from the fluorite cube's {111}, 5 layers of cations thick, at +3% biaxial strain, bare. What changes is the phase and its face."], "method": "Plane-wave PAW DFT in VASP 6.6.1, with static nuclei and a 600 eV cutoff, on a neutral periodic film of Hf10Zr10O40 with 14 Å of vacuum and a dipole correction. It was cut from the crystal's r²SCAN+rVV10 structure (indexed on a cell of 3.580, 3.580 and 5.181 Å at 90.0°, 90.0° and 90.0°), with a face of 7.374 × 7.461 Å at 60.4°. Hf and Zr fill alternate planes, which cross the film. Energies are on a 1×2 k-mesh that is shifted off Γ. Levels are on a 2×2 one with Γ, which can miss a band's edge, and so are HSE06's energies, as differences from r²SCAN+rVV10's. One-shot HSE06 is HSE06's energy and levels on r²SCAN+rVV10's orbitals, without self-consistency. There is no vibrational energy, substrate or electrode. The learned potential PET-MAD, with an electrostatic term of ours, relaxed 534 arrangements of a face on 1 cut between the layers of cations, with the inside held, and then 31 whole films. It also relaxed 5 starts made from the forms that like films take at another thickness or strain, in a smaller cell or in a like compound, or from its own with Hf and Zr exchanged. With steps from PET-MAD, r²SCAN+rVV10 relaxed 5 structures, and this is the lowest that keeps the phase. The others ended -0.16, -0.39, -0.39 and +1.25 eV from it. One that only DFT keeps may have little or no barrier against leaving its phase. No larger cell was searched, and no other phase unless this film or a like one fell into it. Every atom was free, with no symmetry. The other functionals' values are single points on that structure and on its crystal's. By our own marks, a film keeps its phase if at most a twentieth of its middle layers' bonds break, as few are new, and as vectors they lie within 0.3 Å of the crystal's on average, and keep 40% of the differences between their lengths. A bond that moves by over 1.2 Å counts as broken.", "known_errors": ["r²SCAN+rVV10's bare surface energies, as means over Wulff shapes, against 17 measured on oxides, nearly all by calorimetry on powders: 28% off on average (our mark is 25%), and 7 are too large in size; the changes between them are 79% off (mark 50%), and 37 of 49 go the right way. This missed our marks. The measurements disagree too: monoclinic ZrO2 has 3.45 J/m² by its heat of solution (Radha et al., 2009), and 1.93 by that of adsorbing water (Drazin and Castro, 2015).", "r²SCAN+rVV10's shifts of the outer atoms, against 18 from diffraction on TiO2, Al2O3, MgO and ZnO: 64% off on average (our mark is 40%), and 12 are too large in size; 16 of 18 have the right sign. This missed our marks.", "The crystals' ionisation energies in HSE06, one-shot or self-consistent, against 9 from photoemission on oxides and GaN: 7% off on average (our mark is 10%), and 3 are too large in size; the changes between them are 71% off (mark 50%), and 24 of 27 go the right way. This missed our marks.", "A search with twice the effort, from another seed, found a lower form, by over 0.02 J/m², in 0 of 40 bare films that keep their phase. The largest gain was 0.00 J/m², or 0% of their mean surface energy.", "The records give the forms so found, but a film with no such start may have missed as much.", "In PBEsol, Quantum ESPRESSO's energies for each area differ from VASP's by 1.1% on average, in 82 of our bare films.", "On average over the 306 of our bare Hf0.5Zr0.5O2 films that had both, one-shot HSE06 differs from self-consistent HSE06 by 0.2% in the energy for each area, +0.05 eV (+0.6%) in the ionisation energy and +0.13 eV (+2.4%) in the gap."], "doubts": ["Some of these results are doubtful; see the notes after them."], "thickness_at_the_crystal's_density_nm": 1.43, "r²SCAN+rVV10_phase": "Of the 64 bonds that its middle has as cut, it has broken 3, and it has made 0 new. As vectors they lie 0.21 Å from the crystal's, and have 102% of the differences between their lengths. The coordination there is 6.2. So it keeps its phase. It is only metastable, as another film that was found lies 0.39 eV a cell (19 meV per cation) lower in r²SCAN+rVV10, at the same lattice. Of the 64 bonds that that one's middle has as cut, it has broken 7, and it has made 0 new. As vectors they lie 0.36 Å from the crystal's, and have 109% of the differences between their lengths. The coordination there is 6.4. So it has left its phase, as it was cut. Of the compound's crystals that we calculated, each turned and strained to fit, the nearest to its middle is polar orthorhombic (Pca2₁), with the atoms a root-mean-square 0.18 Å off, and the next is tetragonal (P4₂/nmc), at 0.28 Å. That is no close fit.", "energies": {"about": "The film's energy over that of its crystal under the same strain, for the area of its two faces, so it's their mean.", "surface_energy_J_per_m2": {"r²SCAN+rVV10": 1.62, "r²SCAN": 1.383, "PBEsol": 1.311, "LDA": 1.538, "one-shot HSE06": 1.268, "spread_as_percent_of_the_main_value": 22}, "the_compound's_usual_phase": "monoclinic (P2₁/c)", "the_film's_energy_over_that_phase's_crystal_meV_per_cation": {"r²SCAN+rVV10": 618.8, "r²SCAN": 557.4, "PBEsol": 539.7, "LDA": 613.5, "one-shot HSE06": 540.7}, "its_own_crystal's_part_of_that_meV_per_cation": {"r²SCAN+rVV10": 135.1, "r²SCAN": 144.5, "PBEsol": 148.3, "LDA": 154.5, "one-shot HSE06": 162.2}}, "r²SCAN+rVV10_stress": {"about": "The film's stress beyond its crystal's, as the mean of its two faces. It's positive where a face would shrink, and x is along the cell's first axis.", "surface_stress_N_per_m": {"xx": 2.41, "yy": 2.27, "xy": 0.44}, "the_crystal's_own_GPa": {"xx": 8.69, "yy": 3.81, "xy": 0.0}}, "r²SCAN+rVV10_polarisation": {"the_crystal's_bound_charge_by_formal_charges": "0.06 e on each face of the cell (2 μC/cm²), positive on the bottom"}, "levels_eV": {"the_top's_vacuum_over_the_bottom's": {"r²SCAN+rVV10": 0.11, "r²SCAN": 0.11, "PBEsol": 0.1, "LDA": 0.11}, "about_the_edges": "Against the vacuum beside each face. The film's own edges are its last filled and first empty levels, wherever in the film they lie. The crystal's edges are those of the bulk, placed by the mean potential at the middle layers' cations, so they leave out surface states and confinement.", "the_film's_own_edges": {"r²SCAN+rVV10": {"top": {"ionisation_energy": 6.98, "electron_affinity": 2.77}, "bottom": {"ionisation_energy": 6.87, "electron_affinity": 2.66}, "gap": 4.21}, "one-shot HSE06": {"top": {"ionisation_energy": 7.71, "electron_affinity": 2.29}, "bottom": {"ionisation_energy": 7.6, "electron_affinity": 2.18}, "gap": 5.42}}, "the_crystal's_edges": {"r²SCAN+rVV10": {"top": {"ionisation_energy": 7.48, "electron_affinity": 2.73}, "bottom": {"ionisation_energy": 7.36, "electron_affinity": 2.62}, "gap": 4.75}, "one-shot HSE06": {"top": {"ionisation_energy": 8.17, "electron_affinity": 2.22}, "bottom": {"ionisation_energy": 8.06, "electron_affinity": 2.11}, "gap": 5.95}}}, "r²SCAN+rVV10_structure": {"about": "Coordinations are Hoppe's effective ones, with their weighted bond lengths. An anion's charge is Bader's, with its hydrogens'. A face's anions are those down to 1.2 Å under its outer layer of cations.", "space_group_within_0.05_A": "P1", "its_cut_leaves_two_like_faces": true, "the_crystal": {"coordination": 6.3, "bond_A": 2.142, "bader_charge_e": 2.68, "anions": ["8 O on 4 cations at 2.24 Å, -1.34 e"]}, "layers_of_cations_from_the_top": {"coordination": [5.4, 6.4, 6.2, 6.4, 5.5], "bond_A": [2.119, 2.135, 2.135, 2.135, 2.125], "bader_charge_e": [2.64, 2.67, 2.67, 2.68, 2.64]}, "spacings_between_them_A": [2.826, 2.864, 2.859, 2.82], "their_changes_from_the_crystal's_percent": [-0.9, 0.4, 0.2, -1.1], "each_face's_anions_and_any_foreign_ones_inside": {"top": ["2 O on 2 cations at 2.02 Å, -1.27 e", "4 O on 3 cations at 2.18 Å, -1.35 e", "2 O on 4 cations at 2.22 Å, -1.33 e"], "bottom": ["2 O on 2 cations at 2.03 Å, -1.28 e", "3 O on 3 cations at 2.18 Å, -1.34 e", "3 O on 4 cations at 2.23 Å, -1.34 e"]}, "cell_A": [[7.374, 0.0, 0.0], [3.687, 6.486, 0.0], [0.0, 0.0, 27.4]], "fractional_positions": {"O": "0.8524 0.6653 0.7454; 0.0123 0.0086 0.7379; 0.4475 0.6166 0.7322; 0.4674 0.0918 0.7292; 0.0985 0.3227 0.6901; 0.6564 0.2773 0.6879; 0.1175 0.6924 0.6750; 0.6167 0.7593 0.6713; 0.2203 0.9727 0.6424; 0.7850 0.9563 0.6311; 0.3560 0.3460 0.6288; 0.8173 0.4123 0.6242; 0.4434 0.6275 0.5857; 0.9687 0.6200 0.5835; 0.4551 0.0274 0.5717; 0.9800 0.0705 0.5716; 0.6027 0.2726 0.5329; 0.1349 0.2961 0.5317; 0.6715 0.6810 0.5218; 0.1512 0.7243 0.5191; 0.7712 0.9359 0.4809; 0.2657 0.9675 0.4799; 0.8130 0.3561 0.4681; 0.3251 0.3876 0.4657; 0.4876 0.6272 0.4288; 0.9507 0.5857 0.4263; 0.9709 0.0261 0.4183; 0.4782 0.0413 0.4144; 0.1067 0.2455 0.3751; 0.5786 0.3080 0.3725; 0.1553 0.6915 0.3686; 0.6939 0.6941 0.3584; 0.3066 0.8966 0.3272; 0.8247 0.9654 0.3260; 0.2792 0.3760 0.3122; 0.8214 0.3508 0.3097; 0.4547 0.5703 0.2699; 0.4912 0.0288 0.2689; 0.9196 0.6455 0.2651; 0.0656 0.9965 0.2546", "Zr": "0.2985 0.9308 0.7136; 0.8138 0.9156 0.7098; 0.1462 0.2476 0.6078; 0.6632 0.2525 0.6076; 0.4787 0.5652 0.5023; 0.9811 0.5775 0.5021; 0.2814 0.9053 0.4011; 0.7999 0.8857 0.3964; 0.5952 0.2495 0.2973; 0.1493 0.1712 0.2939", "Hf": "0.7740 0.4866 0.7043; 0.3384 0.4040 0.7022; 0.1269 0.7764 0.6038; 0.6552 0.7464 0.5982; 0.4461 0.0989 0.4982; 0.9505 0.0719 0.4967; 0.7828 0.4148 0.3927; 0.2690 0.3960 0.3916; 0.1190 0.7377 0.2918; 0.6305 0.7184 0.2872"}}, "notes_on_the_results": {"doubts": ["No barrier towards the lower film was calculated, so this one may only rest on a shoulder on the way there."]}, "run_times": ["a crystal's r²SCAN+rVV10 relaxation in VASP, with steps from PET-MAD, 5 runs (12 to 24 atoms): 246 to 776 s each on 16 vCPUs (AMD EPYC, Intel Xeon).", "a crystal's r²SCAN+rVV10 relaxation in VASP, with steps from PET-MAD (12 atoms): 819 s on 8 vCPUs (AMD EPYC).", "a search of the faces with the learned potential PET-MAD, 2 runs (60 atoms): 516 to 621 s each on 16 vCPUs (AMD EPYC, Intel Xeon).", "a film's r²SCAN+rVV10 relaxation in VASP, with steps from PET-MAD, 6 runs (60 atoms): 663 to 2,121 s each on 16 vCPUs (AMD EPYC, Intel Xeon).", "relaxations with the learned potential PET-MAD (60 atoms): 97 s on 8 vCPUs (AMD EPYC).", "a film's single points in VASP, in r²SCAN+rVV10, r²SCAN, PBEsol and the LDA, with Bader's charges by critic2 (60 atoms): 1,052 s on 16 vCPUs (AMD EPYC).", "a film's one-shot HSE06 single point in VASP, after one in r²SCAN+rVV10 (60 atoms): 1,246 s on 16 vCPUs (Intel Xeon).", "a crystal's single points in VASP, in r²SCAN+rVV10, r²SCAN, PBEsol and the LDA, with Bader's charges by critic2, 2 runs (12 atoms): 235 to 261 s each on 8 vCPUs (AMD EPYC).", "a crystal's one-shot HSE06 single point in VASP, after one in r²SCAN+rVV10, 4 runs (12 atoms): 203 to 313 s each on 8 vCPUs (AMD EPYC).", "a crystal's single points in VASP, in r²SCAN+rVV10, r²SCAN, PBEsol and the LDA, with Bader's charges by critic2, 2 runs (12 atoms): 192 to 322 s each on 16 vCPUs (AMD EPYC)."]}